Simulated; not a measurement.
{"formula": "Sr6Co4O13", "space_group": "C2/m", "property": "refractive index and optical absorption", "method": {"name": "r²SCAN+U by independent particles, moved to HSE06's gap, without excitons, local fields, phonons or spin–orbit coupling", "program": "dft", "known_error": "We have no test on magnets, and in our tests on 54 other crystals with direct gaps over 1.2 eV, it missed the refractive index measured below the gap by 3% on average."}, "notes": ["The onsets share the error of HSE06's gap. In our tests on 44 magnetic insulators of 3d metals, HSE06 missed the measured gap, mostly an edge of absorption, by 0.7 eV on average, and was usually too wide.", "The remaining notes are on the crystal's structure and ground state.", "In our tests on oxides, the gap in r²SCAN with a U missed measured ones by 0.5 eV on average, and was about as often too wide as too narrow.", "r²SCAN+U can choose the wrong magnetic order, or give one to a crystal that really has none.", "With a U, an order of the d orbitals can distort a crystal far more than it really does."], "caution": "Some of these results are doubtful; see the notes after them.", "structure": {"cell": {"a": 19.788, "b": 5.513, "c": 5.505, "beta": 90.24}, "sites": [["Sr", "2a", 0, 0, 0], ["Sr", "2d", 0, 0.5, 0.5], ["Sr", "4i", 0.1798, 0, 0.9985], ["Sr", "4i", 0.3227, 0, 0.4998], ["Co", "4i", 0.1061, 0, 0.5001], ["Co", "4i", 0.4054, 0, 0.0017], ["O", "2b", 0, 0.5, 0], ["O", "4i", 0.1998, 0, 0.4994], ["O", "4i", 0.311, 0, 0.0011], ["O", "8j", 0.0887, 0.2343, 0.7352], ["O", "8j", 0.0907, 0.2346, 0.2628]], "relaxed_in": "r²SCAN+U (U = 2.3 eV on Co)", "starting_structure": "a calculated one from the Materials Project"}, "values": {"refractive_index_at_long_wavelengths": 2.42, "electronic_permittivity": 5.83, "refractive_index_at_589_nm": 2.99, "refractive_index_at_589_nm_by_polarisation": {"along a": 2.52, "along c": 3.09, "along b": 3.29}, "birefringence_at_long_wavelengths": 0.231, "birefringence_at_589_nm": 0.77, "abbe_number": null, "onset_of_direct_absorption_at_1_per_μm_eV": 2.13, "onset_above_band_gap_eV": 0.23, "onset_of_direct_absorption_at_10_per_μm_eV": 2.41, "direct_absorption_at_589_nm_per_μm": 0.31, "efficiency_of_an_ideal_solar_cell_0.5_μm_thick_by_direct_absorption_percent": 17.6}, "ground_state": {"method": "r²SCAN+U", "program": "dft", "energy_above_hull_meV_per_atom": 19, "magnetic_order": "antiferromagnetic", "kind_of_order_is_decided_in_this_method": false}, "notes_on_the_results": {"notes": ["Every transition is moved up by 1.20 eV, which makes the least direct gap 2.10 eV, as in HSE06. The band gap in HSE06 is 1.90 eV, and without phonons nothing is absorbed between the two. The calculated cell, of 46 atoms, is nearly 4 copies of a smaller one, whose bands it folds together, so the least direct gap here may be an indirect gap of that smaller cell.", "The transition across r²SCAN+U's least direct gap is forbidden or nearly so: its Kane energy 2|p|²/m is under 0.01 eV. No transition at that point up to 3.0 eV higher has a mean Kane energy of 1 eV.", "Some polarisation reaches 1 per μm at 2.12 eV, and at 2.23 eV all of them do, a spread of 0.11 eV. The first polarisation lies along b and the last at 14° from a, 90° apart.", "Up to 9 eV, the mean ε₂, smoothed by 0.1 eV, has peaks of 6.5 at 3.0 eV, 5.9 at 3.8 eV and 2.4 at 6.4 eV.", "Light of 589 nm lies above the direct gap, so the index there is the real part of a complex one, which we haven't tested and which can change fast with the wavelength. The mean index rises by 0.6543 from 656 to 486 nm, for an Abbe number of 3.1, which doesn't count, since the crystal absorbs at or near those wavelengths.", "Sunlight (AM1.5G) offers 16.9 mA/cm² above the band gap of 1.90 eV, of which a film 500 nm thick on a mirror, with no reflection at its front, absorbs 12.0 by direct transitions. With only the radiative loss of a perfect absorber with that gap, a film's efficiency would be 17.6%. That is as uncertain as the absorption near the edge.", "The shift exceeds the gap that it corrects, so the strength of the absorption near the edge is uncertain. Where that absorption is strong, the index is uncertain too, even at long wavelengths. In a magnet one shift for all transitions is crude, and those within an ion's own shell, which colour many such crystals, are missing.", "The remaining notes are on the crystal's structure and ground state.", "The crystal's structure is within 0.1 Å of space group Cmmm.", "The crystal's relaxation began in space group Cmmm with 23 atoms in the primitive cell, and didn't keep that symmetry."]}, "run_times": {"this_property": ["HSE06 single point with band energies (46 atoms, 16 k-points, bands at 5 k-points, spin-polarised): 3.6 min on 32 vCPUs (Intel Xeon).", "r²SCAN+U single point with independent-particle optics (46 atoms, 64 k-points, 32-point k-mesh for the optics, 437 bands, k·p interpolation between the k-points, spin-polarised): 3.2 min on 16 vCPUs (AMD EPYC).", "r²SCAN+U single point with independent-particle optics (46 atoms, 64 k-points, 1 k-point for the optics, 158 empty bands, spin-polarised): 3.6 min on 16 vCPUs (AMD EPYC).", "Together these used 3.7 vCPU-hours."]}}